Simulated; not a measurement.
{"step": "Mo(NH2)(CO)3* → Mo(NH2)(CO)2* + CO*", "face": "β-Mo₂N(001)", "about": "Part of a network of reactions for the thermal atomic layer deposition of Mo2N on itself. The slab was cut from the crystal at rev-vdW-DF2's lattice (a = 4.244, c = 7.987 Å), and is 10.3 Å thick, with its lowest 67% of atoms held and Mo and N outermost. In rev-vdW-DF2 it had the lowest surface energy of 12 endings with the film's own formula, of 8 low-index faces that aren't polar, each in its smallest cell. In rev-vdW-DF2's tests of this slab with Cl, CO and an adatom, a finer k-mesh than the energies' moved an energy of adsorption by up to 0.03 eV (1.3%), a wider cell (where the site was the same) by 0.01 eV (0.4%), and more held layers by 0.01 eV (0.6%), where the percentages are of those energies' mean size. In rev-vdW-DF2 3.5% of the bulk crystal's phonon modes are imaginary, down to 125i cm⁻¹, so it may distort, though this slab didn't. By that functional's static energies this ending would take up more N wherever the film is stable, so a lone fragment here binds to a face that would probably be partly covered. Vibrations are taken on a rigid slab, so by the reduced mass the stretch of a bond to one of its N, other than H's, can be a quarter or more too low. The film is taken to be this form of the crystal, though it may grow in another, or be amorphous.", "method": "Plane-wave PAW DFT in our DFT code. rev-vdW-DF2 made the structures and vibrations, from starts that learned potentials proposed, and r²SCAN+rVV10, optB88-vdW and RPBE are single points on those structures. optB88-vdW is close kin to rev-vdW-DF2, so their agreement shows little, and RPBE has no dispersion, so it binds large fragments too weakly. A star marks what is adsorbed. Each fragment is alone in its cell on a clean face, where a film that grows is crowded and rough. Energies are electronic, with no zero-point energy unless they say so. The slab is Mo72N36, with its lowest 72 atoms held, in a cell of 1.08 nm² by 27.5 Å, with a dipole correction. Its k-mesh is 2×2 shifted for structures and 3×3 shifted for energies, which are extrapolated from a Gaussian smearing of 0.2 eV. Each energy had a search for lower electronic states. rev-vdW-DF2's also tested for a magnet, and the other methods have spin only where it found one. Wavenumbers are with the slab held still, so by the reduced mass the stretch of a bond to one of its atoms is too low, by up to about half where that atom is much the lighter. Reactants and products are each at their lowest found, and apart, from runs that aren't among those timed here. Atoms count as bonded within 1.22 times the sum of their covalent radii plus 0.1 Å, and hollows of different stacking aren't told apart.", "search": "The learned potential PET-MAD began 18 scans and 40 guesses with the bonds half made, and refined the lowest, which it also tried at 24 other places. Another learned potential climbed from 32 copies of the lowest tops. DFT tried 4 of the lowest paths, and a lower one may exist. Moves between sites and conformers are taken to be faster than the step. One calculator jumped between all these structures, which is the likely cause of any warning on its trajectory's energy.", "known_errors": ["Against 15 barriers of small molecules on Ru, Rh, Ir and NiAl, derived from measurements (three are those of functionals that match molecular beams, one of them RPBE), the mean absolute error was 0.41 eV (46% of the mean size) in rev-vdW-DF2, 0.50 (55%) in r²SCAN+rVV10, 0.35 (39%) in optB88-vdW and 0.16 (18%) in RPBE. On average rev-vdW-DF2 put the 7 from the gas 0.56 eV (77%) too low, the 5 splittings on the surface 0.29 eV (31%) too low and the 3 recombinations 0.28 eV (22%) too high. In rev-vdW-DF2, 29 differences between them of over 0.2 eV (0.87 on average) were 58% off, and 86% had the right sign. So rev-vdW-DF2 missed our pass mark (0.2 eV and 25%, with differences under 50% off and 85% right in sign). RPBE met it. Trends between faces are barely tested. No measured case had a halogen, a precursor or a large ligand, or was on Mo or a silicide.", "In all 26 whole reactions that were checked against tabulated enthalpies (of metal halides, carbonyls and RuO₄), all four methods put the way from the gaseous precursor to the film too far uphill, by a mean 1.6 to 1.9 eV a molecule (47% to 57% of the mean size). Their spread doesn't show this error, and how it's shared among the steps is unknown.", "A random 162 steps were searched again on PET-MAD alone, about three times as hard and from another seed. In rev-vdW-DF2 its top was over 0.1 eV lower (about 14% of a typical barrier) in 24, and that much higher in 11. Only 10 of the lower ones were converged saddles that lead to the products, and those were at most 0.5 eV lower.", "As a test of the program alone, VASP made r²SCAN+rVV10 single points on the same structures for 1099 steps of smaller fragments without spin. Its barriers differed from our DFT code's by a mean 0.004 eV (0.6% of their mean size), and by at most 0.03."], "outcome": "The top is a saddle that was converged on DFT's forces, with a negative curvature along its mode. DFT relaxations from its two sides gave the structures before and after it. Those could stop at 0.05 eV/Å, so either may be a shelf and no true minimum.", "top_above_the_reactants_eV": {"rev-vdW-DF2": 0.25, "r²SCAN+rVV10": 0.21, "optB88-vdW": 0.24, "RPBE": 0.29, "range": "0.08 eV, 32% of their mean size (0.04 eV without RPBE)"}, "reaction_energy_eV": {"rev-vdW-DF2": -0.76, "r²SCAN+rVV10": -0.81, "optB88-vdW": -0.65, "RPBE": -0.8, "range": "0.16 eV, 21% of their mean size (0.16 eV without RPBE)", "signs": "agree"}, "rates": {"about": "By transition-state theory, at kT/h over the highest in free energy of the top and the two sides, with no tunnelling, diffusion or count of equivalent paths. Where two fragments meet, a constant is per site, and is to be multiplied by both coverages. The adsorbate's atoms vibrate harmonically on a rigid slab, with imaginary modes and those under 50 cm⁻¹ raised to that, which understates the entropy of what is loosely bound.", "°C": [200, 300, 400], "forward": {"rev-vdW-DF2_zero_point_change_to_the_top_eV": 0.01, "rev-vdW-DF2_prefactor_over_the_top_at_300_°C_per_s": "2.5e+12", "log10_rate_constant_per_s": {"rev-vdW-DF2": [9.6, 10.1, 10.5], "r²SCAN+rVV10": [10.0, 10.4, 10.7], "optB88-vdW": [9.7, 10.2, 10.5], "RPBE": [9.2, 9.8, 10.2], "range": [0.8, 0.6, 0.5], "range_without_RPBE": [0.4, 0.3, 0.2]}}, "backward": {"rev-vdW-DF2_zero_point_change_to_the_top_eV": 0.06, "rev-vdW-DF2_prefactor_over_the_top_at_300_°C_per_s": "4.0e+12", "log10_rate_constant_per_s": {"rev-vdW-DF2": [1.2, 3.2, 4.6], "r²SCAN+rVV10": [1.0, 3.0, 4.4], "optB88-vdW": [2.5, 4.2, 5.4], "RPBE": [0.3, 2.5, 3.9], "range": [2.2, 1.7, 1.5], "range_without_RPBE": [1.5, 1.2, 1.0]}}}, "in_rev-vdW-DF2": {"apart": {"Mo(NH2)(CO)3*": "Mo to 4 Mo and 1 N; C to 2 Mo (×2); O to 2 Mo (×2); N to 1 Mo", "Mo(NH2)(CO)2*": "Mo to 3 Mo and 1 N; C to 2 Mo (×2); O to 2 Mo (×2)", "CO*": "C to 4 Mo; O to 1 Mo"}, "along_the_path": {"before": {"eV_against_the_top_on_the_structures_mesh": -0.28, "parting_Mo1–C2_Å": 2.09, "bonded": "Mo to 4 Mo and 1 N; C to 2 Mo (×2); O to 2 Mo (×2); N to 1 Mo"}, "top": {"eV_against_the_top_on_the_structures_mesh": 0.0, "parting_Mo1–C2_Å": 2.75, "bonded": "Mo to 4 Mo and 1 N; C to 2 Mo (×2); O to 2 Mo (×2); N to 1 Mo"}, "after": {"eV_against_the_top_on_the_structures_mesh": -0.15, "parting_Mo1–C2_Å": 3.71, "bonded": "Mo to 3 Mo and 1 N; C to 4 Mo; O to 1 Mo; C to 2 Mo; O to 2 Mo; N to 1 Mo"}}, "at_the_top": {"bonds_to_the_slab_Å": {"Mo1–N(s)": [2.15], "Mo1–Mo(s)": [2.54, 2.74, 3.13, 3.33], "C2–Mo(s)": [2.06, 2.14], "O3–Mo(s)": [2.2, 2.33], "C6–Mo(s)": [2.29, 2.43], "O7–Mo(s)": [2.28, 2.29], "N8–Mo(s)": [2.19]}, "own_bonds_Å": {"C2–O3": 1.34, "Mo1–C4": 2.02, "C4–O5": 1.16, "Mo1–C6": 1.99, "C6–O7": 1.3, "Mo1–N8": 2.21}, "bader_charge_e": -1.92, "bader_charges_e": {"Mo1": 1.17, "C2": -0.08, "O3": -1.1, "C4": 0.78, "O5": -1.1, "C6": 0.07, "O7": -1.15, "N8": -1.21}, "work_function_eV": {"clean": 4.15, "with_it": 4.61}, "d_band_centre_of_the_bonded_atoms_when_clean_eV": -0.3, "largest_move_of_a_slab_atom_Å": 0.4, "wavenumbers_cm-1": "7i 55 81 127 147 185 198 220 248 253 332 355 391 413 423 438 458 464 477 506 519 564 707 770 1060 1257 1497 1945 3361 3435", "structure_Å": "Mo1 0.00 0.00 1.65; C2 0.65 -2.59 0.96; O3 0.63 -3.87 1.33; C4 -0.79 0.48 3.44; O5 -1.35 0.79 4.40; C6 -1.93 -0.29 1.26; O7 -3.21 -0.22 1.41; N8 1.95 0.99 1.97; H9 2.68 0.38 2.33; H10 1.92 1.81 2.57; Mo(s) -0.96 1.27 -0.33; Mo(s) 2.01 -1.75 -0.34; N(s) 0.65 -0.19 -0.39; Mo(s) 2.13 1.39 -0.18; Mo(s) -0.96 -1.78 -0.19; Mo(s) -0.86 -4.64 -0.29; Mo(s) 1.99 -4.61 -0.24; Mo(s) -3.89 -1.61 -0.29; Mo(s) -3.87 1.17 -0.26"}}, "doubts": ["Some of these results are doubtful; see the notes after them."], "notes_on_the_results": {"doubts": ["Mo(NH2)(CO)2* moves an atom of the slab by 1.12 Å, so it doesn't simply lie on the face as that was cut."]}, "run_times": ["a search for a fragment's poses with the learned potential PET-MAD (118 atoms): 2,553 s on 16 vCPUs (Intel Xeon).", "a search for a step's saddles with the learned potential PET-MAD (118 atoms): 3,291 s on 16 vCPUs (Intel Xeon).", "rev-vdW-DF2 search for a saddle and its ends in our DFT code, with the learned potential PET-MAD choosing the steps, 2 runs (118 atoms): 1,108 to 5,235 s each on 16 vCPUs (AMD EPYC).", "rev-vdW-DF2 relaxation of a slab in our DFT code (108 atoms): 56 s on 16 vCPUs (AMD EPYC).", "rev-vdW-DF2 single point on a slab in our DFT code, with a search for lower electronic states, 3 runs (108 to 118 atoms): 31 to 1,549 s each on 16 vCPUs (AMD EPYC, Intel Xeon).", "r²SCAN+rVV10 single point on a slab in our DFT code, with a search for lower electronic states, 2 runs (108 to 118 atoms): 227 to 752 s each on 16 vCPUs (AMD EPYC, Intel Xeon).", "optB88-vdW single point on a slab in our DFT code, with a search for lower electronic states, 2 runs (108 to 118 atoms): 95 to 259 s each on 16 vCPUs (Intel Xeon).", "RPBE single point on a slab in our DFT code, with a search for lower electronic states, 2 runs (108 to 118 atoms): 82 to 122 s each on 16 vCPUs (AMD EPYC, Intel Xeon).", "searches for saddles and their ends with a learned potential, and not DFT (118 atoms): 29 s on one shared H100.", "rev-vdW-DF2 force constants of an adsorbate by finite differences in our DFT code, 2 runs (118 atoms): 784 to 1,710 s each on 16 vCPUs (Intel Xeon)."]}